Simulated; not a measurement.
{"formula": "CrSnF4", "space_group": "I4_1md", "property": "relaxed structure and formation energy", "method": {"name": "r²SCAN+U (U = 1 eV on Cr)", "program": "dft", "known_error": "On oxides and halides with a U in our tests, it missed measured formation enthalpies by 0.03 eV per atom and volumes by 1% on average. Its competing phases and elements may have used any of our builds. Put on one zero, their energies agreed within 0.13 meV per atom in nine of ten, but about one magnetic run in fifty ended in another state."}, "notes": ["A learned potential took the relaxation's first steps, and DFT finished it. No distortion of lower symmetry was looked for, except any that an order of spins or orbitals brings, so the crystal may be unstable against one.", "The values with spin–orbit coupling rest on a further run, with no atom moved and the spins started along c. All the others leave it out.", "The hull is built from a list of measured and predicted phases of these elements, in the same method. Most of those were relaxed by a learned potential and then loosely by DFT, which in a few left the potential's cell as it was.", "The energies of the metals with a U, and of O₂, F₂ and Cl₂, each have a shift that is fitted to measured formation enthalpies.", "In our tests on fluorides of Cr and Co, the method favoured the metal's higher valence by about 0.2 eV per metal atom, which bears on the energy above the hull.", "A label such as F1 counts that element's sites, in the structure's order.", "The formation energy is relative to Cr's fitted energy, grey Sn and F₂'s fitted energy.", "In our tests on five chlorides and bromides, the gap in r²SCAN with a U was up to 1.5 eV too narrow. We have tested no fluoride, whose gap may be several eV too narrow.", "r²SCAN+U can choose the wrong magnetic order, or give one to a crystal that really has none."], "caution": "Some of these results are doubtful; see the notes after them.", "values": {"formation_energy_eV_per_atom": -2.424, "energy_above_hull_meV_per_atom": 211, "band_gap_eV": 1.58, "gap_is_direct": false, "least_direct_gap_eV": 1.65, "density_g_per_cm3": 4.37, "volume_Å3_per_atom": 15.63, "magnetic_order": "ferromagnetic", "kind_of_order_is_decided_in_this_method": true, "net_moment_μB_per_formula_unit": 4.0, "formation_energy_with_spin_orbit_eV_per_atom": -2.417, "band_gap_with_spin_orbit_eV": 1.58, "dimensions_of_bonding": 3, "is_polar": true, "nearest_neighbours_Å": {"Cr–F": 2.0, "Sn–F": 2.24}, "neighbours": {"Cr": "6 F (2 at 2.00, 2 at 2.17 and 2 at 2.27 Å) [CrF₆ octahedron, uneven bonds, angles 73 to 98°]", "Sn": "6 F (2 at 2.24, 2 at 2.31 and 2 at 2.62 Å)", "F1": "2 Cr at 2.00 and 2.27 Å (141° apart) and 1 Sn at 2.62 Å", "F2": "1 Cr at 2.17 Å and 2 Sn at 2.24 and 2.31 Å"}, "shortest_distances_of_other_pairs_Å": {"Cr–Sn": 3.59}, "lowest_mixture_of_other_formulas": [{"formula": "CrF3", "space_group": "R-3c", "share_of_atoms": 0.667, "formation_energy_eV_per_atom": -3.044, "structure_is_from": "the Materials Project"}, {"formula": "SnF2", "space_group": "Pbcn", "share_of_atoms": 0.25, "formation_energy_eV_per_atom": -2.42, "structure_is_from": "our own calculations"}, {"formula": "Sn", "share_of_atoms": 0.083}], "energy_above_that_mixture_meV_per_atom": 211}, "structure": {"cell": {"a": 7.194, "c": 7.246}, "sites": [["Cr", "4a", 0, 0, 0], ["Sn", "4a", 0, 0, 0.4953], ["F", "8b", 0, 0.2758, 0.0296], ["F", "8b", 0, 0.3216, 0.4916]], "relaxed_in": "r²SCAN+U (U = 1 eV on Cr)", "before_relaxation": {"source": "a calculated one from the Alexandria database", "space_group": "I4_1md", "cell": {"a": 7.319, "c": 7.314}, "sites": [["Cr", "4a", 0, 0, 0], ["Sn", "4a", 0, 0, 0.4984], ["F", "8b", 0, 0.279, 0.0218], ["F", "8b", 0, 0.319, 0.4902]]}}, "notes_on_the_results": {"notes": ["Through its 6 F, Cr shares edges with 2 Sn, and corners with 4 Cr (Cr–F–Cr 141°) and 4 Sn. Through its 6 F, Sn shares edges with 2 Cr, and corners with 4 Cr and 4 Sn (Sn–F–Sn 124°).", "Another structure of this formula, one from Alexandria in space group C2/c, lies 129 meV per atom below the crystal. That structure has a formation energy of −2.552 eV per atom and 14.4 Å³ per atom, and is listed with 12 atoms in its primitive cell. On its own mesh of k-points, that structure's gap is 1.6 eV in r²SCAN+U (a full calculation may find another magnetic order, and a gap that differs by about 1 eV).", "The SnF₂ in the mixture lies 4 meV per atom below a measured form, which is in space group C2/c (COD 1523455).", "Occupations of the d shells' natural orbitals, out of 1 for each spin, with U = 1 eV on Cr: Cr, majority 0.99, 0.98 × 2, 0.96, 0.17 and minority 0.11, 0.06, 0.04 × 2, 0.02.", "The electrons with a U may settle in several states, and this is the lowest that a search found in this cell.", "The band gap is indirect, from the zone-boundary point k = (0, 0, 1) to a point near k = (0, 0, 0.33). Both edges of the gap belong to the majority spin. The least direct gap within one spin lies at Γ. Here k is in the reciprocal axes of the conventional cell."]}, "run_times": {"relaxation_and_ground_state": ["The learned potential PET-OMat, first guess at the structure, which DFT may not use (12 atoms): 9 s on 4 vCPUs (Intel Xeon).", "r²SCAN+U single point, 9 runs (spin-polarised): from 8 s (12 atoms, 4×4×4 k-mesh, light settings) to 22 s (12 atoms, 6×6×6 k-mesh) on 4 vCPUs (AMD EPYC), summing to 2.0 min.", "r²SCAN+U single point, 4 runs (24 atoms, spin-polarised): from 8 s (32 k-points, light settings) to 24 s (108 k-points) on 16 vCPUs (AMD EPYC), summing to 49 s.", "r²SCAN+U search for the lowest filling of the orbitals, 2 runs (12 atoms, 16 k-points, spin-polarised, light settings): 8 to 9 s each on 4 vCPUs (AMD EPYC).", "r²SCAN+U relaxation (12 atoms, 4×4×4 k-mesh, spin-polarised, 7 steps): 22 s on 4 vCPUs (AMD EPYC).", "r²SCAN+U single point with band energies, 2 runs (12 atoms, 6×6×6 k-mesh, spin-polarised): 11 s (bands at 22 k-points) and 12 s (bands at 39 k-points) on 16 vCPUs (AMD EPYC).", "r²SCAN+U single point with band energies, 2 runs (12 atoms, spin-polarised): 15 s (32 k-points, bands at 19 k-points) and 22 s (6×6×6 k-mesh, bands at 11 k-points) on 4 vCPUs (AMD EPYC).", "r²SCAN+U+SOC single point with band energies (12 atoms, 32 k-points, bands at 19 k-points): 11 s on 16 vCPUs (AMD EPYC).", "Together these used 36 vCPU-minutes."]}}